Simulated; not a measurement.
{"formula": "BaPd2Ga5", "space_group": "Immm", "property": "optical response and colour of a metal", "method": {"name": "r²SCAN", "program": "dft", "known_error": "In our tests on 21 metals, its reflectance near 633 nm missed the measured one by 4 percentage points in the median, but by 19 to 28 in copper, TiN and AuAl₂, and in an earlier test by 38 in VN."}, "notes": ["The spectrum is that of independent particles, without local fields or spin–orbit coupling. The free electrons' damping isn't calculated, but taken as 0.1 eV. The transitions between bands are smeared by 0.1 eV, and their lifetimes, which would smooth peaks and dips, are left out.", "A reflectance is a flat surface's at normal incidence, and the colour is that of its mirror reflection in daylight. They and ε are means over polarisations. The film is free-standing and has that mean ε, and the sunlight is AM1.5G. The sphere is far smaller than the wavelength, and a value for a range is a mean over photon energy.", "The lowest plasmon is taken as the first energy at which ε₁ rises through zero with an ε₂ under 2, or under 5 if that zero is sharp. The strongest peak of energy loss can lie far higher. Over 8 eV ε₁ often grazes zero, so the plasmon can be many eV wide, and another zero could have counted. Its energy hasn't been tested against measurement."], "values": {"unscreened_plasma_energy_of_free_electrons_eV": 4.92, "least_unscreened_plasma_energy_over_polarisations_eV": 4.08, "polarisation_of_plasmon_and_onset": "along a", "lowest_plasmon_eV": 12.47, "interband_onset_eV": null, "reflectance_percent": {"450 nm": 59, "550 nm": 66, "633 nm": 67, "650 nm": 66}, "permittivity_at_633_nm": {"ε1": -11, "ε2": 22}, "interband_ε2": {"0.5 eV": 49, "0.75 eV": 56, "1 eV": 47, "1.25 eV": 38, "1.5 eV": 31, "2 eV": 21, "3 eV": 9.0, "5 eV": 6.5}, "plasmonic_quality_−ε1/ε2_at_633_nm": 0.51, "colour_CIELAB": {"L*": 85, "a*": -1, "b*": 6, "C*": 6}, "sunlight_absorbed_by_an_opaque_piece_percent": 33, "daylight_through_a_10_nm_film_percent": 24, "width_of_hyperbolic_range_eV": 0.0, "absorption_of_a_small_sphere_in_water_um2_per_um3": {"400 to 700 nm": 19, "700 to 1350 nm": 3.9}, "mean_interband_ε2_from_800_to_2500_nm": 45}, "structure": {"cell": {"a": 4.248, "b": 7.213, "c": 10.318}, "sites": [["Ba", "2a", 0, 0, 0], ["Pd", "4j", 0.5, 0, 0.2681], ["Ga", "2d", 0.5, 0, 0.5], ["Ga", "8l", 0, 0.1891, 0.3472]], "relaxed_in": "r²SCAN", "starting_structure": "a calculated one from the Alexandria database"}, "ground_state": {"method": "r²SCAN", "program": "dft", "energy_above_hull_meV_per_atom": 36, "magnetic_order": "none"}, "notes_on_the_results": {"notes": ["The free electrons' plasma energy is 4.92 eV (5.7 along a, 4.1 along b and 4.9 along c). The plasmon is given for light polarised along a, where the crystal conducts best. With the transitions between bands, the lowest plasmon lies at 12.47 eV, where that polarisation's ε₁ rises through zero and ε₂, with the free electrons' part, is 0.67.", "Up to 8 eV, the mean ε₂ of the transitions between bands has a local peak of 58 at 0.7 eV. For light polarised along a, the ε₂ of the transitions between bands is already over 1 at 0.3 eV, the lowest energy that is looked at, so no onset is given. A clear window, in which it stays under 1 just above the plasmon, is looked for only where the plasmon lies under 5 eV.", "At 633 nm, depending on the polarisation, it reflects 70% along a, 61% along b and 69% along c, a contrast of 8 points by the unrounded values.", "The absorption of a small sphere of it in water has no strong, clear peak between 0.5 and 5 eV, but rises to 79 μm² per μm³ by 5 eV. The sphere's plasmon needs ε₁ near −3.5 and a small ε₂.", "From 0.59 eV to 0.68 eV, ε₁ is negative for one polarisation and positive for another. But to count as hyperbolic it has to be larger in size than ε₂ in both, and no such range is 0.05 eV wide. Within that stretch it comes nearest at 0.64 eV, where ε is −45 + 52i along a, 2.1 + 67i along b and −15 + 81i along c."]}, "run_times": {"this_property": ["r²SCAN single point with independent-particle optics (8 atoms, 360 k-points, 118 bands, k·p interpolation between the k-points): 1.9 min on 4 vCPUs (AMD EPYC)."]}}